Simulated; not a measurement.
{"formula": "HfPd2Au", "space_group": "P4/mmm", "property": "optical response and colour of a metal", "method": {"name": "r²SCAN", "program": "dft", "known_error": "In our tests on 21 metals, its reflectance near 633 nm missed the measured one by 4 percentage points in the median, but by 19 to 28 in copper, TiN and AuAl₂, and in an earlier test by 38 in VN."}, "notes": ["The spectrum is that of independent particles, without local fields or spin–orbit coupling. The free electrons' damping isn't calculated, but taken as 0.1 eV. The transitions between bands are smeared by 0.1 eV, and their lifetimes, which would smooth peaks and dips, are left out.", "A reflectance is a flat surface's at normal incidence, and the colour is that of its mirror reflection in daylight. They and ε are means over polarisations. The film is free-standing and has that mean ε, and the sunlight is AM1.5G. The sphere is far smaller than the wavelength, and a value for a range is a mean over photon energy. The dip is the lowest clear local minimum from 390 to 750 nm, and its place is only rough.", "r²SCAN puts the filled d bands of Au too high, so any transitions from them begin too low, in a true metal by some tenths of an eV.", "The lowest plasmon is taken as the first energy at which ε₁ rises through zero with an ε₂ under 2, or under 5 if that zero is sharp. The strongest peak of energy loss can lie far higher. Over 8 eV ε₁ often grazes zero, so the plasmon can be many eV wide, and another zero could have counted. Its energy hasn't been tested against measurement."], "structure": {"cell": {"a": 3.446, "c": 5.709}, "sites": [["Hf", "1a", 0, 0, 0], ["Pd", "2h", 0.5, 0.5, 0.2471], ["Au", "1b", 0, 0, 0.5]], "relaxed_in": "r²SCAN", "starting_structure": "a calculated one from the Alexandria database"}, "values": {"unscreened_plasma_energy_of_free_electrons_eV": 4.87, "least_unscreened_plasma_energy_over_polarisations_eV": 4.22, "polarisation_of_plasmon_and_onset": "across c", "lowest_plasmon_eV": 9.92, "interband_onset_eV": null, "reflectance_percent": {"450 nm": 48, "550 nm": 45, "633 nm": 47, "650 nm": 47}, "permittivity_at_633_nm": {"ε1": 8.0, "ε2": 18}, "dip_in_reflectance": {"wavelength_nm": 520, "reflectance_percent": 44}, "interband_ε2": {"0.5 eV": 8.0, "0.75 eV": 11, "1 eV": 14, "1.25 eV": 13, "1.5 eV": 15, "2 eV": 17, "3 eV": 14, "5 eV": 12}, "colour_CIELAB": {"L*": 73, "a*": 3, "b*": -2, "C*": 3}, "sunlight_absorbed_by_an_opaque_piece_percent": 50, "daylight_through_a_10_nm_film_percent": 26, "width_of_hyperbolic_range_eV": 0.0, "absorption_of_a_small_sphere_in_water_um2_per_um3": {"400 to 700 nm": 12, "700 to 1350 nm": 6.5}, "mean_interband_ε2_from_800_to_2500_nm": 13}, "ground_state": {"method": "r²SCAN", "program": "dft", "energy_above_hull_meV_per_atom": 88, "magnetic_order": "none"}, "notes_on_the_results": {"notes": ["The free electrons' plasma energy is 4.87 eV (5.2 across c and 4.2 along c). The plasmon is given for light polarised across c, where the crystal conducts best. That polarisation's ε₁ first rises through zero at 1.15 eV, but with an ε₂ of 18 that is too damped to count as a plasmon. The lowest zero that is sharp, or has little loss, is the plasmon at 9.92 eV.", "Up to 8 eV, the mean ε₂ of the transitions between bands has local peaks of 19 at 2.6 eV, 17 at 3.6 eV and 17 at 4.2 eV. For light polarised across c, the ε₂ of the transitions between bands is already over 1 at 0.3 eV, the lowest energy that is looked at, so no onset is given. A clear window, in which it stays under 1 just above the plasmon, is looked for only where the plasmon lies under 5 eV.", "At 633 nm, depending on the polarisation, it reflects 46% across c and 50% along c, a contrast of 4 points.", "The absorption of a small sphere of it in water has no strong, clear peak between 0.5 and 5 eV, but rises to 46 μm² per μm³ by 5 eV. The sphere's plasmon needs ε₁ near −3.5 and a small ε₂.", "From 3.61 eV to 4.07 eV, ε₁ is negative for one polarisation and positive for another, and that is the widest of several such stretches. But to count as hyperbolic it has to be larger in size than ε₂ in both, and no such range is 0.05 eV wide. Within that stretch it comes nearest at 3.84 eV, where ε is 5.4 + 14i across c and −2.0 + 13i along c."]}, "run_times": {"this_property": ["r²SCAN single point with independent-particle optics (4 atoms, 810 k-points, 405-point k-mesh for the optics, 78 bands, k·p interpolation between the k-points): 70 s on 4 vCPUs (Intel Xeon)."]}}